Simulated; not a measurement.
{"formula": "V2Ru", "space_group": "C2/m", "property": "relaxed structure and formation energy", "method": {"name": "r²SCAN", "program": "dft", "known_error": "On alloys and other crystals with few anions or none in our tests, it missed measured formation enthalpies by 0.05 eV per atom and volumes by 1.5% on average. Its competing phases and elements may have used any of our builds. Put on one zero, their energies agreed within 0.13 meV per atom in nine of ten, but about one magnetic run in fifty ended in another state."}, "notes": ["A learned potential took the relaxation's first steps, and DFT finished it. No distortion of lower symmetry was looked for, except any that an order of spins or orbitals brings, so the crystal may be unstable against one.", "The hull is built from a list of measured and predicted phases of these elements, in the same method. Most of those were relaxed by a learned potential and then loosely by DFT, which in a few left the potential's cell as it was.", "In our tests the cohesive energies of 22 transition metals missed by 0.4 eV per atom on average, and a compound carries its elements' errors in proportion.", "The states at the Fermi level are averaged over about 0.1 eV.", "A label such as V1 counts that element's sites, in the structure's order.", "The formation energy is relative to bcc V and hcp Ru."], "values": {"formation_energy_eV_per_atom": -0.328, "energy_above_hull_meV_per_atom": 47, "cohesive_energy_eV_per_atom": 5.54, "band_gap_eV": 0.0, "states_at_fermi_level_per_eV_per_atom": 0.69, "unenhanced_sommerfeld_coefficient_mJ_per_K2_per_mol_of_atoms": 1.63, "density_g_per_cm3": 8.5, "volume_Å3_per_atom": 13.22, "magnetic_order": "none", "dimensions_of_bonding": 3, "is_polar": false, "nearest_neighbours_Å": {"V–Ru": 2.53, "V–V": 2.55}, "neighbours": {"V1": "8 V at 2.55 to 3.02 Å and 6 Ru (3 at 2.55 to 2.60 and 3 at 2.95 to 2.99 Å)", "V2": "5 Ru (4 at 2.53 to 2.59 and 1 at 3.01 Å) and 9 V at 2.56 to 3.02 Å", "Ru": "11 V (7 at 2.53 to 2.60 and 4 at 2.95 to 3.01 Å) and 3 Ru (1 at 2.72 and 2 at 2.94 Å)"}, "lowest_mixture_of_other_formulas": [{"formula": "V11Ru5", "space_group": "C2/m", "share_of_atoms": 0.667, "formation_energy_eV_per_atom": -0.363, "structure_is_from": "our own calculations"}, {"formula": "V5Ru3", "space_group": "Cmmm", "share_of_atoms": 0.333, "formation_energy_eV_per_atom": -0.367, "structure_is_from": "Alexandria"}], "energy_above_that_mixture_meV_per_atom": 37}, "structure": {"cell": {"a": 8.985, "b": 4.183, "c": 5.121, "beta": 124.49}, "sites": [["V", "4i", 0.002, 0, 0.251], ["V", "4i", 0.3384, 0, 0.252], ["Ru", "4i", 0.3255, 0, 0.7454]], "relaxed_in": "r²SCAN", "before_relaxation": {"source": "a calculated one from the Alexandria database", "space_group": "C2/m", "cell": {"a": 9.036, "b": 4.212, "c": 5.162, "beta": 124.48}, "sites": [["V", "4i", 0.0009, 0, 0.2494], ["V", "4i", 0.3391, 0, 0.253], ["Ru", "4i", 0.3251, 0, 0.7451]]}}, "notes_on_the_results": {"notes": ["The crystal lies 47 meV per atom above another structure of this formula, one from OQMD in space group I4/mmm. That structure has a formation energy of −0.374 eV per atom and 13.2 Å³ per atom, and is listed with 3 atoms in its primitive cell. On its own mesh of k-points, that structure's gap is zero in r²SCAN.", "No lower state came from starting with parallel or opposed spins."]}, "run_times": {"relaxation_and_ground_state": ["The learned potential PET-OMat, first guess at the structure, which DFT may not use (6 atoms): 8 s on 4 vCPUs (AMD EPYC).", "r²SCAN single point, 10 runs (6 atoms): from 13 s (420 k-points, light settings) to 30 s (420 k-points, spin-polarised, light settings) on 4 vCPUs (Intel Xeon), summing to 3.6 min.", "r²SCAN single point, 2 runs (12 atoms, spin-polarised, light settings): 9 s (240 k-points) and 14 s (210 k-points) on 16 vCPUs (Intel Xeon).", "r²SCAN relaxation, 2 runs (6 atoms): 5 s (480 k-points, 6 steps) and 17 s (1,152 k-points, 5 steps) on 16 vCPUs.", "r²SCAN single point with band energies (6 atoms, 576 k-points, bands at 777 k-points): 10 s on 16 vCPUs (Intel Xeon).", "Together these used 29 vCPU-minutes."]}}